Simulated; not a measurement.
{"material": "amorphous SiO₂/largely crystalline HfO₂ with an oxide layer of 75% Ba and 25% Ag", "family": "dipole layers between amorphous silica and largely crystalline hafnia", "design": {"dopant": "Ba", "codopant": "Ag", "share": 25}, "added_cations_1e14_per_cm2": {"Ag": 1.81, "Ba": 5.44}, "method": "Learned potentials made this structure. NEP89 quenched the two films, and PET-MAD relaxed them, and then, with every mass set to 25 u, melted the middle of the stack at 5000 K, held it at 3200 K for 4.5 ps, cooled it to 1400 K in 9 ps and then to 100 K, and relaxed it. r²SCAN at 500 eV (PAW, Γ point, dipole correction) then relaxed it for up to 12 steps, towards 0.12 eV/Å. Atoms tagged 0 stayed where the potentials put them, and those tagged 2 moved as one body. The undoped stacks' and crystalline oxides' values were calculated beforehand in the DFT code, with the same PAW files. A threshold shift is the vacuum step of a blank, which is the same stack with a layer of HfO₂, less this stack's.", "check_against_measurements": "This method missed its check: for six elements, differences between mean shifts were 0.32 V off, where 0.25 was allowed and predicting no change gives 0.44. That supports a large change's direction, and not its size. The other quantities are unchecked. No measured shift was compared for Ag. No measured shift was compared for Ba.", "limits": "There is no silicon channel, gate metal or fixed charge, and the layer was put at the interface by hand. The potentials have no explicit long-range electrostatics. PET-MAD's energies favour large dipoles more than r²SCAN's do, so it probably exaggerates differences between layers. The slab's free faces can set its gap. The melt's height is fixed by an assumed volume for each oxide, which the added thickness mostly repeats.", "note": "This is one small glass. Its step scatters from glass to glass by 0.6 to 1.2 V, depending on the layer, so only the mean of many is a prediction. A state's shares are as the DFT code divides it among the atoms, and another division would give other shares.", "zero_of_the_shifts": "The blank only adds HfO₂ to HfO₂, which should shift nothing, yet its vacuum step lies 0.26 ± 0.05 V from that of the stack with no layer, for an unknown cause. So the zero of these shifts is unsure by about that much, and those from the blank were mostly more negative than the measured ones.", "threshold_shift_of_all_cells_V": {"mean": -1.365, "standard_error": 0.095, "cells": 126, "mean_from_the_stack_with_no_layer": -1.102}, "r2SCAN": {"vacuum_step_hafnia_less_silica_eV": -1.359, "slab_gap_eV": 2.862, "highest_filled_state_shares": {"O": 0.47, "Si": 0.01, "Hf": 0.03, "Ba": 0.01, "Ag": 0.48}, "lowest_empty_state_shares": {"O": 0.38, "Si": 0.0, "Hf": 0.61, "Ba": 0.0, "Ag": 0.0}, "threshold_shift_V": -0.285, "largest_force_left_eV_per_angstrom": 1.123, "dopants": {"Ag": {"effective_coordination_number": 3.19, "oxygen_bond_angstrom": 2.263, "share_of_its_oxygens_on_Si": 0.33, "share_of_its_oxygens_on_Hf": 0.67}, "Ba": {"effective_coordination_number": 5.13, "oxygen_bond_angstrom": 2.69, "share_of_its_oxygens_on_Si": 0.57, "share_of_its_oxygens_on_Hf": 0.43}}, "Si_O_Si_bridges": 46, "oxygens_on_one_Si": 6, "O_O_bonds": 0}, "structure_from_the_learned_potentials": {"cell_angstrom": [10.5, 10.5, 30.0], "elements": "O O O O O O Si Si Si O O O Si O Si Si Si Si O O O O O Si O O O Si O O Si O O O Si O O O Si O O Si O O O O O Si Si O Si O O O O O Si O O Si O Si O Si Si Si O O Si O O O O Hf Hf O Hf Hf O O Hf O O O Hf O O O O O O O Hf O Hf O O O O O Hf Hf O O O Hf Hf Hf O Hf O Hf O O O Hf O Hf O O O O O Hf O O O O O Hf O O Hf O Hf O O O Hf O O Hf Hf O Ba O O Ba Ag O Ba Ba Ba Ba Ag O O O O", "tags": "110011000000110100011000011101011011011011000001000010111000010101010111122221121222212121222121212221222112111121121212212111122212111111112212111111111111111", "positions_angstrom": [[2.007, 3.817, 11.37], [3.772, 5.651, 11.33], [2.245, 6.961, 6.277], [9.739, 0.756, 5.491], [2.248, 9.412, 12.299], [6.819, 9.636, 10.442], [4.377, 3.445, 7.059], [8.325, 4.834, 6.839], [2.793, 5.748, 7.206], [3.972, 4.904, 6.426], [1.731, 2.239, 9.129], [9.006, 8.667, 5.818], [5.606, 10.008, 13.923], [5.294, 9.241, 15.304], [6.05, 4.673, 9.067], [6.453, 8.383, 11.421], [5.438, 9.182, 6.895], [8.047, 7.608, 6.616], [8.058, 1.578, 7.262], [2.424, 1.37, 11.652], [2.519, 7.597, 10.5], [2.16, 9.079, 8.028], [0.265, 2.458, 7.067], [9.608, 6.411, 8.85], [4.755, 3.789, 8.619], [6.762, 3.791, 10.262], [3.045, 4.503, 13.73], [9.274, 6.875, 11.807], [3.973, 8.956, 6.22], [4.62, 3.29, 11.939], [6.451, 1.424, 7.139], [7.152, 2.918, 12.679], [7.891, 7.635, 11.453], [10.213, 9.863, 7.698], [7.151, 2.25, 14.197], [10.477, 2.209, 11.085], [1.187, 9.284, 5.62], [5.551, 6.089, 9.548], [3.334, 0.066, 11.88], [9.506, 5.06, 7.952], [9.512, 5.994, 10.407], [3.382, 4.355, 12.158], [5.422, 9.258, 8.538], [1.712, 4.614, 7.678], [3.032, 2.526, 6.945], [6.487, 8.022, 6.489], [5.645, 2.652, 6.427], [4.029, 6.746, 10.114], [9.346, 2.083, 6.401], [3.34, 6.514, 8.518], [2.411, 8.58, 6.492], [6.914, 4.845, 7.686], [6.299, 8.874, 12.979], [8.411, 7.38, 8.224], [0.62, 9.507, 10.156], [5.002, 7.848, 11.008], [1.536, 2.38, 10.753], [0.404, 7.352, 8.621], [8.251, 6.157, 5.902], [1.647, 2.975, 7.7], [6.047, 0.08, 6.336], [1.443, 8.473, 11.247], [5.942, 1.275, 8.672], [6.08, 2.832, 11.43], [10.173, 9.781, 6.077], [5.562, 0.022, 9.744], [8.738, 3.546, 5.918], [4.101, 10.356, 10.474], [0.667, 8.96, 8.642], [6.107, 1.296, 10.998], [9.156, 6.017, 13.127], [4.295, 0.186, 13.198], [3.888, 4.262, 18.79], [2.068, 4.447, 22.977], [9.066, 4.441, 22.983], [0.317, 0.305, 22.685], [0.322, 7.03, 24.078], [7.158, 8.145, 20.441], [4.132, 1.566, 18.668], [7.32, 5.556, 22.698], [8.96, 10.389, 18.89], [7.32, 0.307, 22.692], [5.571, 5.887, 24.509], [0.301, 3.027, 22.494], [3.818, 1.777, 24.078], [7.972, 6.634, 19.589], [2.067, 0.637, 24.495], [9.986, 1.531, 19.396], [5.565, 3.075, 24.462], [3.697, 6.812, 18.659], [2.077, 8.33, 24.441], [3.836, 8.279, 22.49], [0.313, 1.779, 24.077], [7.07, 9.299, 18.786], [3.827, 7.032, 24.078], [0.369, 4.072, 18.713], [9.072, 8.328, 24.455], [5.502, 6.958, 20.411], [2.073, 5.89, 24.501], [2.06, 3.077, 24.444], [5.572, 9.692, 22.974], [0.521, 8.217, 20.356], [9.068, 0.632, 24.503], [3.821, 0.307, 22.683], [5.577, 8.329, 24.453], [7.179, 2.976, 20.36], [5.574, 0.305, 19.306], [5.571, 4.441, 22.986], [2.095, 1.722, 20.253], [3.856, 2.877, 20.3], [2.122, 6.939, 20.566], [5.487, 5.584, 18.889], [5.563, 0.632, 24.501], [1.867, 1.178, 17.111], [3.868, 9.54, 18.809], [7.316, 1.778, 24.085], [0.5, 9.557, 18.857], [9.068, 9.691, 22.976], [6.738, 0.663, 14.144], [9.075, 5.885, 24.507], [3.826, 3.028, 22.497], [7.392, 1.331, 19.14], [3.824, 5.554, 22.693], [2.236, 0.32, 18.779], [7.22, 4.209, 18.759], [5.571, 4.223, 20.799], [5.874, 6.293, 17.109], [9.059, 3.075, 24.461], [7.314, 3.025, 22.5], [2.07, 9.696, 22.97], [9.061, 9.164, 20.724], [0.318, 5.553, 22.692], [3.765, 8.109, 20.297], [2.11, 4.227, 20.762], [0.425, 2.94, 20.38], [9.049, 3.984, 20.747], [5.518, 1.7, 20.768], [2.134, 9.46, 20.842], [2.096, 5.526, 18.956], [5.509, 9.486, 20.874], [0.316, 8.278, 22.492], [7.324, 7.032, 24.084], [9.107, 5.286, 18.755], [7.326, 8.276, 22.495], [7.61, 8.238, 16.142], [8.828, 5.747, 16.843], [2.228, 5.388, 16.904], [10.178, 3.856, 13.002], [0.321, 5.717, 16.262], [8.681, 2.451, 14.663], [3.846, 7.098, 15.751], [8.748, 0.834, 10.041], [3.621, 2.978, 15.841], [10.063, 2.105, 16.674], [7.184, 4.574, 16.008], [6.059, 2.973, 15.162], [0.162, 6.632, 19.096], [8.981, 10.302, 17.003], [0.139, 7.795, 11.945]]}, "structure_after_r2SCAN": {"cell_angstrom": [10.5, 10.5, 30.0], "elements": "O O O O O O Si Si Si O O O Si O Si Si Si Si O O O O O Si O O O Si O O Si O O O Si O O O Si O O Si O O O O O Si Si O Si O O O O O Si O O Si O Si O Si Si Si O O Si O O O O Hf Hf O Hf Hf O O Hf O O O Hf O O O O O O O Hf O Hf O O O O O Hf Hf O O O Hf Hf Hf O Hf O Hf O O O Hf O Hf O O O O O Hf O O O O O Hf O O Hf O Hf O O O Hf O O Hf Hf O Ba O O Ba Ag O Ba Ba Ba Ba Ag O O O O", "tags": "110011000000110100011000011101011011011011000001000010111000010101010111122221121222212121222121212221222112111121121212212111122212111111112212111111111111111", "positions_angstrom": [[1.702, 3.77, 11.345], [3.599, 5.52, 11.086], [2.245, 6.961, 6.277], [9.739, 0.756, 5.491], [2.204, 9.427, 12.316], [6.541, 9.749, 10.643], [4.377, 3.445, 7.059], [8.325, 4.834, 6.839], [2.793, 5.748, 7.206], [3.972, 4.904, 6.426], [1.731, 2.239, 9.129], [9.006, 8.667, 5.818], [5.682, 9.96, 13.856], [5.537, 9.572, 15.394], [6.05, 4.673, 9.067], [6.322, 8.36, 11.458], [5.438, 9.182, 6.895], [8.047, 7.608, 6.616], [8.058, 1.578, 7.262], [2.402, 1.386, 11.678], [2.458, 7.59, 10.496], [2.16, 9.079, 8.028], [0.265, 2.458, 7.067], [9.608, 6.411, 8.85], [4.755, 3.789, 8.619], [6.642, 3.818, 10.349], [2.699, 4.749, 13.582], [9.225, 7.044, 11.8], [3.973, 8.956, 6.22], [4.363, 3.379, 12.08], [6.451, 1.424, 7.139], [6.845, 2.868, 12.641], [7.895, 7.861, 11.366], [10.213, 9.863, 7.698], [7.262, 1.935, 13.954], [10.373, 1.923, 10.914], [1.187, 9.284, 5.62], [5.551, 6.099, 9.522], [3.298, 0.054, 11.851], [9.506, 5.06, 7.952], [9.43, 6.089, 10.427], [3.061, 4.407, 12.062], [5.422, 9.258, 8.538], [1.712, 4.614, 7.678], [3.032, 2.526, 6.945], [6.487, 8.022, 6.489], [5.645, 2.652, 6.427], [3.978, 6.719, 10.069], [9.346, 2.083, 6.401], [3.34, 6.514, 8.518], [2.411, 8.58, 6.492], [6.914, 4.845, 7.686], [6.092, 8.54, 13.085], [8.411, 7.38, 8.224], [0.599, 9.517, 10.145], [4.913, 7.761, 11.014], [1.421, 2.277, 10.737], [0.404, 7.352, 8.621], [8.251, 6.157, 5.902], [1.647, 2.975, 7.7], [6.047, 0.08, 6.336], [1.433, 8.504, 11.243], [5.942, 1.275, 8.672], [5.757, 2.867, 11.426], [10.173, 9.781, 6.077], [5.372, 0.065, 9.74], [8.738, 3.546, 5.918], [3.872, 10.248, 10.359], [0.667, 8.96, 8.642], [5.589, 1.384, 10.926], [9.012, 6.222, 13.13], [4.347, 0.101, 13.106], [4.311, 4.112, 17.924], [2.502, 4.269, 22.094], [9.499, 4.262, 22.1], [0.75, 0.127, 21.802], [0.755, 6.852, 23.196], [7.595, 7.967, 19.517], [4.499, 1.408, 17.776], [7.753, 5.378, 21.815], [9.408, 10.21, 17.946], [7.753, 0.129, 21.809], [6.004, 5.708, 23.626], [0.734, 2.849, 21.611], [4.251, 1.599, 23.195], [8.119, 6.476, 18.32], [2.5, 0.459, 23.612], [10.49, 1.323, 18.473], [5.998, 2.897, 23.58], [4.218, 6.641, 17.906], [2.51, 8.152, 23.558], [4.269, 8.101, 21.607], [0.746, 1.6, 23.194], [7.514, 9.122, 17.868], [4.26, 6.854, 23.195], [0.854, 3.881, 17.863], [9.506, 8.149, 23.572], [5.943, 6.8, 19.67], [2.506, 5.712, 23.618], [2.493, 2.899, 23.561], [6.005, 9.514, 22.091], [0.933, 8.063, 19.497], [9.502, 0.454, 23.62], [4.254, 0.129, 21.8], [6.01, 8.15, 23.57], [7.605, 2.764, 19.472], [5.999, 0.128, 18.297], [6.004, 4.263, 22.103], [2.535, 1.552, 19.425], [4.281, 2.714, 19.413], [2.544, 6.827, 19.709], [5.984, 5.457, 18.093], [5.996, 0.454, 23.618], [2.258, 1.014, 16.297], [4.246, 9.365, 17.963], [7.749, 1.6, 23.202], [0.939, 9.33, 17.952], [9.501, 9.513, 22.093], [6.972, 0.393, 13.528], [9.508, 5.707, 23.624], [4.259, 2.85, 21.614], [7.867, 1.123, 18.283], [4.257, 5.376, 21.81], [2.623, 0.146, 17.957], [7.631, 3.97, 17.897], [6.006, 4.049, 19.933], [6.213, 6.055, 16.194], [9.492, 2.897, 23.578], [7.747, 2.847, 21.617], [2.503, 9.518, 22.087], [9.478, 8.954, 19.831], [0.751, 5.375, 21.809], [4.213, 7.966, 19.457], [2.535, 4.04, 19.944], [0.862, 2.754, 19.499], [9.474, 3.792, 19.871], [5.936, 1.513, 19.798], [2.554, 9.326, 19.985], [2.477, 5.411, 18.156], [5.989, 9.345, 19.947], [0.749, 8.1, 21.61], [7.757, 6.854, 23.202], [9.538, 5.055, 17.855], [7.759, 8.098, 21.612], [8.076, 7.843, 15.399], [9.551, 5.134, 15.925], [2.402, 5.618, 16.26], [9.214, 3.868, 12.122], [0.872, 5.247, 14.499], [8.819, 2.258, 14.034], [4.049, 7.226, 15.267], [8.667, 0.47, 9.976], [3.913, 2.964, 15.573], [10.538, 2.025, 15.763], [7.33, 4.355, 15.361], [6.342, 2.383, 15.17], [0.439, 6.419, 18.435], [9.443, 10.127, 16.083], [0.111, 7.88, 11.962]]}, "run_times": ["melt and quench of 2 cells with the learned potential PET-MAD, 64 runs (159 atoms): 2,078 to 5,082 s each on 4 vCPUs (AMD EPYC, Intel Xeon).", "r²SCAN relaxation, 126 runs (159 atoms): 127 to 819 s each on 16 vCPUs (AMD EPYC, Intel Xeon).", "HSE06 single point, 4 runs (159 atoms): 568 to 1,014 s each on 16 vCPUs (AMD EPYC, Intel Xeon)."]}